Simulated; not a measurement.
{"formula": "La6GeAs2Te3", "space_group": "C2/m", "property": "plasma frequency and Fermi velocity", "method": {"name": "r²SCAN+rVV10", "program": "The DFT code and BoltzTraP2 26.3.1", "known_error": "In our tests on 28 metals, its plasma frequencies missed the measured ones by 13% in the median and were mostly too high, most of all in the magnets Fe and FeSn, at 1.7 and 2.6 times the measured."}, "notes": ["BoltzTraP2 interpolated the bands from 1171 irreducible k-points. The sums over the Fermi surface are at 300 K, without spin–orbit coupling. The plasma frequency is Drude's, unscreened. All electrons are taken to have one mean free path λ, which isn't calculated. Correlations that make electrons heavier are left out."], "values": {"plasma_frequency_eV": 3.32, "rms_fermi_velocity_1e5_m_per_s": 6.05, "resistivity_times_mean_free_path_1e-16_ohm_m2": 27.7, "lowest_plasma_frequency_eV": 3.05, "highest_plasma_frequency_eV": 3.49, "resistivity_times_mean_free_path_along_best_axis_1e-16_ohm_m2": 25.5, "resistivity_times_mean_free_path_along_worst_axis_1e-16_ohm_m2": 31.2}, "structure": {"cell": {"a": 19.64, "b": 4.448, "c": 9.03, "beta": 104.57}, "sites": [["La", "4i", 0.1601, 0, 0.096], ["La", "4i", 0.1721, 0, 0.5692], ["La", "4i", 0.4951, 0, 0.7654], ["Ge", "2a", 0, 0, 0], ["As", "4i", 0.3326, 0, 0.6652], ["Te", "2c", 0, 0, 0.5], ["Te", "4i", 0.3325, 0, 0.1673]], "relaxed_in": "r²SCAN+rVV10", "starting_structure": "a calculated one from the Alexandria database"}, "ground_state": {"method": "r²SCAN+rVV10", "program": "dft", "energy_above_hull_meV_per_atom": 1, "magnetic_order": "none"}, "notes_on_the_results": {"notes": ["The plasma frequency is 3.49 eV along b, 3.40 at 22° from [101] and 3.05 at 19° from [10−1], with a root mean square of 3.32. On their own k-mesh, these sums have 0.37 states per eV and atom at the Fermi level.", "The resistivity times λ is 25.5 × 10⁻¹⁶ Ω m² along b, 27.1 at 28° from [101] and 31.2 at 14° from [10−1], with a harmonic mean of 27.7."]}, "run_times": {"this_property": ["r²SCAN+rVV10 single point with band energies, 7 runs (12 atoms, 135 k-points): from 18 s (bands at 64 k-points) to 74 s (bands at 1,171 k-points) on 16 vCPUs (AMD EPYC), summing to 4.3 min.", "BoltzTraP2, band interpolation and Boltzmann transport, 4 runs (12 atoms, 4 bands): from 4 s (64 irreducible k-points) to 10 s (1,171 irreducible k-points) on 4 vCPUs (Intel Xeon), summing to 23 s.", "Together these used 71 vCPU-minutes."]}}